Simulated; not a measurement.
{"formula": "Mg3MnO2(BO3)2", "space_group": "C2/m", "property": "lattice thermal conductivity", "of": {"temperature_K": 300}, "method": {"name": "the phonons' Boltzmann equation with three-phonon, four-phonon and isotope scattering but none by spins, and wave-like tunnelling between branches, on forces from r²SCAN+U", "program": "The DFT code, phono3py 4.13 and FourPhonon 1.3, with our own scripts for the force constants", "known_error": "In our test of r²SCAN near 300 K on 44 crystals that are bonded in three dimensions, it lay typically 13% above single crystals' measured values and 50% above polycrystals', and one in ten was off by a factor of 2. None of those was a metal or a magnet, or held hydrogen."}, "notes": ["The conductivity is a mean over directions, for the perfect lattice as it is at 0 K, whether or not that survives to this temperature.", "The force constants were fitted to the forces in 100 randomly displaced supercells, with Born charges found by perturbation theory with PBEsol+U, on the crystal as relaxed in that, with a U of 3.9 eV on Mn.", "The forces are those of the ferromagnetic state that was calculated, at 0 K. Heat that the spins carry is left out, and so is their scattering of phonons. That scattering would lower the lattice's part, above all where the spins are disordered. In our test at 300 K, MnF₂, MnO and MnTe, and NiO and Fe₂O₃ with a U, came out at 0.7 to 1.4 times their measured conductivities, but Cr₂O₃ at 3.4 times.", "The strongest bonds set the cubic forces' share, which says little of a loosely held atom.", "The carriers' medians are weighted by the heat that each mode carries, and that of the free path needn't be the product of the other two. These medians follow whichever modes still carry the heat, so more scattering can raise them.", "The carriers' speed along a direction is only its part that way, and the figures that name no direction are of the mean.", "Branches are counted from the lowest at each wavevector.", "The phonons' mesh has 546 wavevectors, and a listed mode's share of the heat is that of all its equivalent wavevectors together. The modes nearest Γ also stand for the longer waves that the mesh misses, so their shares, and those of the lowest frequencies, depend on the mesh.", "Tunnelling between branches is in the conductivity, and is left out of the shares of the heat and of the medians.", "The grains' walls are taken to scatter every phonon. The values by axis within one grain include tunnelling.", "The crystal is taken as perfectly ordered, and any mixing of its elements on one kind of site, as in a solid solution, would usually lower the conductivity, and greatly if their masses differ widely.", "An element's sites are numbered in the order in which the structure lists them.", "The heat capacity and the diffusivity too are the vibrations' alone.", "Wavevectors q are in the reciprocal axes of the conventional cell.", "The remaining notes are on the crystal's structure and ground state.", "In our tests on oxides, the gap in r²SCAN with a U missed measured ones by 0.5 eV on average, and was about as often too wide as too narrow.", "r²SCAN+U can choose the wrong magnetic order, or give one to a crystal that really has none."], "caution": "The crystal's structure or ground state is in some doubt; see the notes after the results.", "structure": {"cell": {"a": 16.804, "b": 3.001, "c": 5.189, "beta": 90.85}, "sites": [["Mg", "2a", 0, 0, 0], ["Mg", "4i", 0.1839, 0, 0.3351], ["Mn", "2d", 0, 0.5, 0.5], ["B", "4i", 0.352, 0, 0.1626], ["O", "4i", 0.0567, 0, 0.3537], ["O", "4i", 0.3088, 0, 0.3815], ["O", "4i", 0.3244, 0, 0.92], ["O", "4i", 0.4376, 0, 0.1851]], "relaxed_in": "r²SCAN+U (U = 1.7 eV on Mn)", "starting_structure": "a guess, made by putting other elements into another crystal's structure, and relaxing or resizing it with learned potentials"}, "values": {"conductivity_W_per_m_K": 22, "conductivity_by_axis_W_per_m_K": {"a": 13, "b": 32, "c": 22}, "isotopically_pure_conductivity_W_per_m_K": 23, "conductivity_in_100_nm_grains_W_per_m_K": 14, "conductivity_by_axis_within_one_100_nm_grain_W_per_m_K": {"a": 6.9, "b": 22, "c": 13}, "frequency_below_which_heat_is_carried_in_100_nm_grains_cm-1": {"50%": 166, "90%": 320}, "percent_of_heat_by_the_lowest_three_branches_in_100_nm_grains": 54, "lattice_thermal_diffusivity_mm2_per_s": 7.9, "isochoric_heat_capacity_MJ_per_m3_K": 2.84, "heat_carriers": {"median_free_path_nm": 38, "median_speed_km_per_s": 4.5, "median_lifetime_ps": 7.6, "percent_of_heat_capacity_that_carries_half_the_heat": 1.9}, "heat_carriers_along_the_best_direction": {"median_speed_km_per_s": 3.7, "median_lifetime_ps": 6.1, "percent_of_heat_capacity_that_carries_half_the_heat": 2.1}, "heat_carriers_along_the_worst_direction": {"median_speed_km_per_s": 3.3, "median_lifetime_ps": 12, "percent_of_heat_capacity_that_carries_half_the_heat": 0.31}, "frequency_below_which_heat_is_carried_cm-1": {"50%": 120, "90%": 287}, "percent_of_heat_by_frequency_cm-1": {"0 to 50": 10, "50 to 100": 27, "100 to 150": 23, "150 to 200": 16, "200 to 250": 10, "250 to 300": 6, "300 to 350": 4, "over 350": 5}, "percent_of_heat_by_branch": {"1": 24, "2": 24, "3": 17, "4": 8, "5": 5, "6": 4, "7 to 42": 18}, "modes_that_carry_the_most_heat": [{"branch": 2, "at": "q = (0, 0, 1/7)", "equivalent_wavevectors": 2, "frequency_cm-1": 52, "speed_km_per_s": 5.7, "lifetime_ps": 74, "percent_of_heat": 2.8}, {"branch": 2, "at": "q = (1/3, 0, 0)", "equivalent_wavevectors": 2, "frequency_cm-1": 35, "speed_km_per_s": 5.3, "lifetime_ps": 120, "percent_of_heat": 2.6}, {"branch": 1, "at": "q = (0, 1/13, 1/7)", "equivalent_wavevectors": 4, "frequency_cm-1": 59, "speed_km_per_s": 4.9, "lifetime_ps": 57, "percent_of_heat": 2.4}, {"branch": 1, "at": "q = (1/3, 0, 0)", "equivalent_wavevectors": 2, "frequency_cm-1": 23, "speed_km_per_s": 3.5, "lifetime_ps": 250, "percent_of_heat": 2.2}, {"branch": 3, "at": "q = (0, 0, 1/7)", "equivalent_wavevectors": 2, "frequency_cm-1": 93, "speed_km_per_s": 9.4, "lifetime_ps": 20, "percent_of_heat": 2.1}, {"branch": 3, "at": "q = (1/3, 1/13, 0)", "equivalent_wavevectors": 4, "frequency_cm-1": 85, "speed_km_per_s": 7.6, "lifetime_ps": 18, "percent_of_heat": 1.8}, {"branch": 3, "at": "q = (0, 1/13, 0)", "equivalent_wavevectors": 2, "frequency_cm-1": 73, "speed_km_per_s": 8.5, "lifetime_ps": 22, "percent_of_heat": 1.7}, {"branch": 2, "at": "q = (0, 1/13, 1/7)", "equivalent_wavevectors": 4, "frequency_cm-1": 71, "speed_km_per_s": 5.6, "lifetime_ps": 27, "percent_of_heat": 1.5}], "heat_capacity_weighted_anharmonic_linewidth_percent_of_frequency": 0.86, "cubic_forces_at_classical_thermal_displacements_percent_of_harmonic": 13, "four_phonon_percent_of_heat_carrying_phonons_scattering": 5, "tunnelling_percent_of_conductivity": 2}, "ground_state": {"method": "r²SCAN+U", "program": "dft", "energy_above_hull_meV_per_atom": 0, "magnetic_order": "ferromagnetic", "kind_of_order_is_decided_in_this_method": false}, "notes_on_the_results": {"notes": ["The conductivity would be 6% higher without four-phonon scattering, and 2% lower in the relaxation-time approximation.", "Our own correction for the longest sound waves, which phono3py's mesh samples poorly, gives 12% of the conductivity.", "By the fitted force constants, the lowest optical mode at Γ is 97 cm⁻¹, moving the atoms mostly along b, with 45% of its kinetic energy on O (16% on O3 and 13% on O4), 32% on Mg (22% on Mg2) and 21% on Mn; and the lowest mode of the waves that double the cell, at the zone-boundary point q = (1, 0, 0), is 56 cm⁻¹, moving the atoms mostly along b, with 40% of its kinetic energy on O (22% on O4 and 16% on O1), 38% on Mn and 19% on Mg (17% on Mg1). A mode can be low because its atoms are heavy, so these shares needn't show which atom is held most loosely.", "A separate calculation of its harmonic spectrum, by frozen waves, found no imaginary mode at its own wavevectors.", "The remaining notes are on the crystal's structure and ground state.", "The magnetic order is undecided, since the lowest states are too close to rank with confidence.", "The gap depends on the order: in r²SCAN+U and on the same k-points, another state, with opposed spins and no net moment, has a gap that is 0.05 eV wider."]}, "run_times": {"this_property": ["Drawing of randomly displaced supercells: 2 s on 4 vCPUs (Intel Xeon).", "r²SCAN+U single point, 104 runs (spin-polarised): from 6 s (42 atoms, 12 k-points) to 43 s (70 atoms, 3×3×3 k-mesh) on 16 vCPUs, summing to 29 min.", "PBEsol+U single point (14 atoms, 80 k-points, spin-polarised): 8 s on 4 vCPUs (AMD EPYC).", "PBEsol+U single point (14 atoms, 288 k-points, spin-polarised): 9 s on 16 vCPUs (AMD EPYC).", "PBEsol+U relaxation (14 atoms, 80 k-points, spin-polarised, 6 steps): 10 s on 16 vCPUs (AMD EPYC).", "PBEsol+U single point with band energies, 2 runs (14 atoms, 288 k-points, spin-polarised): 10 s (bands at 36 k-points) and 13 s (bands at 137 k-points) on 16 vCPUs (AMD EPYC).", "PBEsol+U DFPT permittivity and Born charges with their ground state (14 atoms, 160 k-points, further k-points of its own for the field's response, spin-polarised): 32 s on 16 vCPUs (AMD EPYC).", "phono3py and FourPhonon, phonon Boltzmann transport with three-phonon scattering and randomly sampled four-phonon processes, after a fit of force constants to given forces (14 atoms, 546 three-phonon q-points): 7.7 min on 16 vCPUs (AMD EPYC).", "Together these used 10 vCPU-hours."]}}